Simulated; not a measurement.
{"formula": "IrPt3", "space_group": "R-3m", "property": "magnetic ground state among collinear orders", "method": {"name": "r²SCAN", "program": "dft", "known_error": "On metals with no moment on V to Ni or in an f shell in our tests, it told rightly whether a magnet has a net moment or is an antiferromagnet in 4 of 7, gave moments to 7 of 18 that have no magnetic order, and made weak magnets' moments several times too large. Its competing phases and elements may have used any of our builds. Put on one zero, their energies agreed within 0.13 meV per atom in nine of ten, but about one magnetic run in fifty ended in another state."}, "notes": ["The values leave out spin–orbit coupling."], "caution": "Some of these results are doubtful; see the notes after them.", "structure": {"cell": {"a": 2.777, "c": 26.973}, "sites": [["Ir", "3a", 0, 0, 0], ["Pt", "3b", 0, 0, 0.5], ["Pt", "6c", 0, 0, 0.2519]], "relaxed_in": "r²SCAN", "starting_structure": "a calculated one from the Alexandria database"}, "values": {"magnetic_order": "none", "kind_of_order_is_decided_in_this_method": true, "net_moment_μB_per_formula_unit": 0.0}, "ground_state": {"method": "r²SCAN", "program": "dft", "energy_above_hull_meV_per_atom": 40}, "notes_on_the_results": {"notes": ["Another structure of this formula, one from Alexandria in space group P4/nmm, lies 29 meV per atom below the crystal.", "No lower state came from starting with parallel or opposed spins."]}}